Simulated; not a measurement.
{"formula": "K2CaMgF6", "space_group": "P4/mmm", "property": "orbital make-up of the electronic states", "method": {"name": "r²SCAN, with Löwdin's projections of the states", "program": "our DFT code", "known_error": "In our tests on 61 crystals, our DFT code and VASP agreed within 0.05 eV on a centre and 1 point on a share nine times in ten, but another choice of orbitals often changes a share by 10 to 60% of itself, and typically moves a centre by 0.1 eV, or by 0.3 for an early metal's d and 0.7 for a metal's p."}, "notes": ["Our DFT code projects the states on free atoms' orbitals, made orthogonal by Löwdin's method, and our own script averages over energy, so counts and shares are approximate.", "A shell's centre is the mean energy of the middle 80% of its filled states, over all its element's atoms, and its marks are the means around their 10% and 90% points. Its count includes its share of the bonds, so a formally empty shell has one too.", "What a shell has below the lowest energy that is counted, as in the 2s bands of N, O and F, is left out, so its count can be short.", "Energies are from the valence-band top, and states are counted down to −12 eV, or −17 for K 3p. A shell may have gaps between its marks, so its centre is a mean and needn't be a level. Weight in a distant band can pull a mark far out, and the centre too.", "The shares of the highest filled and the lowest empty state are means over any states that are degenerate with them. Those within 0.3 eV can differ, since a flatter band nearby can outweigh that state.", "The empty d shell of Ca is projected on for the shares, and not for the counts.", "The d shell of Ca is wide enough to take in part of the neighbours' states, so its weight in the filled states can be too high.", "The remaining notes are on the crystal's structure and ground state.", "The gap of a halide in r²SCAN is typically 25 to 35% too narrow, by our tests."], "caution": "Some of these results are doubtful; see the notes after them.", "structure": {"cell": {"a": 5.897, "c": 4.265}, "sites": [["K", "2e", 0, 0.5, 0.5], ["Ca", "1a", 0, 0, 0], ["Mg", "1c", 0.5, 0.5, 0], ["F", "1b", 0, 0, 0.5], ["F", "1d", 0.5, 0.5, 0.5], ["F", "4j", 0.2653, 0.2653, 0]], "relaxed_in": "r²SCAN", "starting_structure": "a calculated one, made by putting other elements into a structure from the Materials Project or the Crystallography Open Database and relaxing it with the learned potential PET-OMat"}, "values": {"filled_shells": {"K 3p": {"electrons_per_atom": 6.0, "centre_eV": -9.98, "lower_mark_eV": -10.1, "upper_mark_eV": -9.9}, "F 2p": {"electrons_per_atom": 5.8, "centre_eV": -1.18, "lower_mark_eV": -2.1, "upper_mark_eV": -0.3}}, "shares_within_0.3_eV_of_the_valence_band_top_percent": {"F 2p": 99, "the rest": 1}, "shares_within_0.3_eV_of_the_conduction_band_bottom_percent": {"F 2p": 1, "the rest": 99}, "shares_of_the_highest_filled_state_percent": {"F 2p": 99}, "shares_of_the_lowest_empty_state_percent": {"the rest": 100}}, "ground_state": {"method": "r²SCAN", "program": "our DFT code", "energy_above_hull_meV_per_atom": 32, "magnetic_order": "none"}, "notes_on_the_results": {"notes": ["The highest energy at which K 3p holds most of the states is −9.86 eV, and the next band begins 6.85 eV above that.", "The rest of the states lies in shells that aren't named, such as most elements' outer s, or in no orbital, as between the atoms. At the conduction-band bottom it is so large that the named shells are a poor description. Most metals' empty p shells aren't projected on, so their neighbours' counts and shares take in part of that weight."]}, "run_times": {"this_property": ["Our DFT code, r²SCAN single point with density of states, 2 runs (10 atoms, 150 k-points, 1,300-point k-mesh for the density of states): 11 s each on 16 vCPUs (Intel Xeon).", "Of these, the runs added for the analysis of the shells (methods run: r²SCAN) used 2.9 vCPU-minutes.", "Of these, the runs added for the analysis of the band edges (methods run: r²SCAN) used 2.9 vCPU-minutes.", "A calculation may also rest on runs that weren't added for it."]}}